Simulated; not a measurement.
{"formula": "CaAcCr2O8", "space_group": "I-4m2", "property": "effective masses", "method": {"name": "r²SCAN+U without spin–orbit coupling or phonons, as the bare bands' conductivity masses, averaged over each edge's carriers at 300 K", "program": "The DFT code and BoltzTraP2 26.3.1"}, "notes": ["A carrier's mass is the harmonic mean over directions.", "The distance to the next band is the least at one k-point, among the states within 0.1 eV of the edge.", "Spin–orbit coupling on its heavy atoms can change the masses markedly.", "The moments are held in their order, which a real crystal may have lost at 300 K. Another order, even of nearly the same energy, can halve or double a heavy mass.", "Values are capped at 50 mₑ. A heavier mass is only rough, and the interpolation's noise can make it far too light.", "These masses can depend strongly on the U, and with the same U two codes differed by a quarter in one of our tests. Real carriers in such a crystal may hop as small polarons, which are left out.", "The remaining notes are on the crystal's structure and ground state.", "r²SCAN+U can choose the wrong magnetic order, or give one to a crystal that really has none."], "caution": "Some of these results are doubtful; see the notes after them.", "structure": {"cell": {"a": 7.439, "c": 6.52}, "sites": [["Ca", "2a", 0, 0, 0], ["Cr", "2b", 0, 0, 0.5], ["Cr", "2c", 0, 0.5, 0.25], ["Ac", "2d", 0, 0.5, 0.75], ["O", "8i", 0.1736, 0, 0.3322], ["O", "8i", 0.3237, 0, 0.9025]], "relaxed_in": "r²SCAN+U (U = 1 eV on Cr)", "starting_structure": "a calculated one from the Alexandria database"}, "values": {"electron_mass_mₑ": 4.7, "electron_masses_by_direction_mₑ": {"in the ab plane": "over 50", "along c": 1.6}, "electron_density_of_states_mass_mₑ": 16, "effective_density_of_conduction_states_at_300_K_per_cm3": 1.7e+21, "distance_to_the_next_conduction_band_of_its_spin_eV": 0.0, "hole_mass_mₑ": 6.6, "hole_masses_by_direction_mₑ": {"in the ab plane": 5.5, "along c": 12}, "hole_density_of_states_mass_mₑ": 5.9, "effective_density_of_valence_states_at_300_K_per_cm3": 3.6e+20, "distance_to_the_next_valence_band_of_its_spin_eV": 2.16}, "ground_state": {"method": "r²SCAN+U", "program": "dft", "energy_above_hull_meV_per_atom": 45, "magnetic_order": "antiferromagnetic"}, "notes_on_the_results": {"notes": ["Electrons: 410 mₑ in the ab plane and 1.57 along c, with a harmonic mean of 4.66. Their density-of-states mass, with all bands and valleys, is 16.4 mₑ. Two bands of one spin meet at the edge, to within 5 meV.", "The gap of these bands, 0.32 eV, is well under HSE06's, 1.67, but HSE06 can overstate the gaps of such compounds, so either may be the nearer.", "The real crystal may be a metal, without these band edges.", "The magnetic cell is twice as large as the crystal's primitive cell. That folds the bands, so the next band can be the same one, brought from another wavevector.", "The remaining notes are on the crystal's structure and ground state.", "In our tests on oxides of tetravalent or pentavalent Cr, so narrow a gap in r²SCAN with a U was typically a quarter of HSE06's. So it may be several times too narrow, though the only one that we could set against measurement was too wide."], "on_the_method": {"known_error": "We have no test on magnets or on bands as narrow as its electrons' and holes', whose masses depend strongly on the functional and the U, and whose real carriers often hop as small polarons."}}, "run_times": {"this_property": ["r²SCAN+U single point with band energies, 5 runs (24 atoms, 256 k-points, spin-polarised): from 84 s (bands at 26 k-points) to 7.0 min (bands at 320 k-points) on 16 vCPUs (Intel Xeon), summing to 21 min.", "BoltzTraP2, band interpolation and Boltzmann transport (24 atoms, 12 bands, 294 irreducible k-points): 5 s on 4 vCPUs (AMD EPYC).", "Together these used 5.7 vCPU-hours."]}}